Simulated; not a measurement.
{"formula": "Mg6SeS5", "space_group": "C2/m", "property": "point defect", "of": {"defect": "N on S's site", "site": ["S", "4g", 0, 0.3336, 0]}, "method": {"name": "r²SCAN supercell at one k-point, searched from several starting structures in PBEsol, corrected for its size, and set against HSE06's band edges", "program": "VASP 6.6.1, with our DFT code for the band edges and the permittivity, and pydefect 0.10.1 for the correction", "known_error": "Twenty-four acceptors' levels were 0.26 eV from measured ones on average, and mostly too deep, and localised holes were up to 0.8 eV too deep; formation energies were 0.5 eV off for Schottky and Frenkel pairs, nearly all in halides, and a like calculation of neutral oxygen vacancies was 0.8 eV off."}, "notes": ["Aligned by the mean electrostatic potential, HSE06's valence-band top lies 0.41 eV below r²SCAN's, and its conduction-band bottom 0.07 eV below r²SCAN's, whose gap is 3.20 eV with the supercell's settings. Unless it is said below, a deep level stays put while those edges move, so its depth changes by that edge's shift.", "The remaining notes are on the crystal's structure and ground state.", "The gap in r²SCAN is typically 20 to 30% too narrow, by our tests."], "caution": "Some of these results are doubtful; see the notes after them.", "values": {"host_band_gap_eV": 3.54, "stable_charges": [1, 0, -1], "transition_levels": [{"charges": "+1/0", "above_valence_band_eV": null, "below_conduction_band_eV": null}, {"charges": "0/-1", "above_valence_band_eV": 0.5, "below_conduction_band_eV": 3.03, "kind": "hole localised at the defect"}], "formation_energy_with_fermi_level_at_valence_band_top_eV": {"+1": 2.2, "0": 2.28, "-1": 2.78}, "formation_energy_with_fermi_level_in_mid_gap_eV": 1.01, "growth_for_these_energies": {"favours_the_defect": "most", "chemical_potentials_from_elements_at_0_K_eV": {"N": -1.03, "S": -2.5}, "in_equilibrium_with": ["the phases into which the crystal would decompose, in its place", "N₂ gas at 1000 K and 1 bar", "solid MgSe from the Materials Project", "solid Mg₃N₂ from the Materials Project"]}, "unpaired_electrons": {"+1": 0, "0": 1, "-1": 0}, "capture_of_a_carrier": {"charge_before": 0, "captures": "electron", "zero_phonon_line_eV": 3.03, "relaxation_energy_eV": 0.91, "mean_phonon_energy_meV": 34, "huang_rhys_factor": 26.8, "classical_barrier_to_nonradiative_capture_eV": 1.23, "emission_peak_if_radiative_eV": 2.12, "emission_width_at_300_K_eV": 0.55}}, "structure": {"cell": {"a": 6.43, "b": 11.138, "c": 6.428, "beta": 109.47}, "sites": [["Mg", "4i", 0.2568, 0, 0.7463], ["Mg", "8j", 0.245, 0.3293, 0.7475], ["Se", "2a", 0, 0, 0], ["S", "2d", 0, 0.5, 0.5], ["S", "4g", 0, 0.3336, 0], ["S", "4h", 0, 0.1667, 0.5]], "relaxed_in": "r²SCAN", "starting_structure": "a calculated one from the Alexandria database"}, "ground_state": {"method": "r²SCAN", "program": "our DFT code", "energy_above_hull_meV_per_atom": 9, "magnetic_order": "none"}, "notes_on_the_results": {"notes": ["Charges from +1 to −1 were calculated, in a supercell of 48 atoms whose images lie 9.8 Å apart. There, at one mean-value k-point, away from Γ, VASP relaxed ten defect structures with PBEsol, and then, with r²SCAN, the best at each charge that the defect held. A relaxation stops, often at its first step in the second functional, once it is predicted to gain under 4 meV more in the first or 8 meV in the second, and that gain is counted. One that runs out of steps may have up to 50 meV left. The size correction (after Kumagai and Oba) uses a static permittivity of 15.3. Of three sites it is on the one that is lowest at a charge of −1, by 0.04 and 0.05 eV in PBEsol. Its other charges were started only there, and on another site its levels may differ.", "The level (+1/0) isn't settled, since if the localised hole comes out too deep, it comes out too near the valence band. The crossing (+1/−1) doesn't depend on that, and lies 0.29 eV above the valence-band top. At the level (0/−1) the hole is localised on a single N (one with 6 Mg neighbours). Its energy is taken from the orbital that it empties, in the distorted cell with that orbital filled, since r²SCAN would spread it out, and moves with the valence-band top from r²SCAN to HSE06.", "At a charge of −1, it has 6 Mg at 2.21 to 2.25 Å, where S had 6 Mg at 2.61 Å. At a charge of +1, it has 1 S at 1.89 Å and 4 Mg at 2.15 to 2.28 Å, where S had 6 Mg at 2.61 Å (of which 2 Mg are now 3.83 to 3.86 Å away), and lies 1.2 Å off the site. At a charge of 0 the defect has the localised hole. 63% of its orbital is on one N, with 8% on one Se nearby. The N's 6 bonds to Mg, of 2.21 to 2.25 Å, lengthen by between 0.05 and 0.34 Å.", "These energies put the crystal 9 meV per atom above its competing phases of other formulas, which is within the functional's error, so it is taken as level with them, which narrows the chemical potentials' range or fixes them.", "At a charge of 0 the defect can capture an electron from the conduction-band bottom, which frees 3.03 eV. The atoms then move, by 2.5 amu^½ Å in mass-weighted distance, and give 0.91 eV to phonons, so the emission peaks at 2.12 eV. Of that relaxation, 0.30 eV is the correction for the cell's size, mostly for the ions' polarisation beyond it. The motion and its forces are only those within the cell. By the forces that set off that motion, the phonons' mean energy is 34 meV, and so the Huang–Rhys factor is 27. That makes the band 0.41 eV wide at half its height in the cold, and 0.55 eV at 300 K. The two states' parabolas cross 1.2 eV up, which is the classical barrier to capture without light. Any error in HSE06's gap passes into these energies. Stiff modes rule the phonons' mean energy, so the Huang–Rhys factor is a lower bound. In our tests in GaN, this method's emission peaks were 0.15 to 0.9 eV too low.", "These numbers aren't settled, and are only for information. Counted from the valence-band top, the runs put the level (+1/0) at 0.08 eV.", "N₂ is taken as no richer than at 1000 K and 1 bar, and all else is at 0 K. With the Fermi level less than 0.76 eV below the conduction-band bottom its energy is below zero, so it would form until it had pushed the Fermi level back.", "The charge 0 is stable by only 0.21 eV, which is within this method's error, so it may not be stable at all. Only the nearest neighbours are listed, so longer bonds may be left out. HSE06 often makes so wide a gap too narrow, by a few tenths of an eV or, in the widest, by over 2 eV, so levels may lie further from one edge or both than is given, and one just inside the true gap may be missed. The edges' error also passes into the formation energies of charged states, and of those with a shallow or localised carrier."]}, "run_times": {"this_property": ["Our DFT code, r²SCAN single point (12 atoms, 36 k-points): 8 s on 4 vCPUs (AMD EPYC).", "Our DFT code, HSE06 single point with band energies (12 atoms, 3×3×3 k-mesh, bands at 3 k-points): 40 s on 16 vCPUs (AMD EPYC).", "Our DFT code, r²SCAN single point with band energies (12 atoms, 100 k-points, bands at 4 k-points): 9 s on 4 vCPUs (AMD EPYC).", "Our DFT code, r²SCAN DFPT Γ-point phonons, permittivity and Born charges with their ground state (12 atoms, 36 k-points, further k-points of its own for the field's response): 37 s on 16 vCPUs (AMD EPYC).", "pydefect, finite-size charge corrections, 17 runs: 1 to 2 s each on 4 vCPUs, summing to 28 s.", "Its runs, timed or not, include those on the perfect crystal, and any on an element, but not those behind its hull of competing phases."]}}